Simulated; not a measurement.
{"formula": "CrSnO4", "space_group": "Cmmm", "property": "relaxed structure and formation energy", "method": {"name": "r²SCAN", "program": "dft", "known_error": "On oxides and halides in our tests, it missed measured formation enthalpies by 0.07 eV per atom and volumes by 1% on average. Its competing phases and elements may have used any of our builds. Put on one zero, their energies agreed within 0.13 meV per atom in nine of ten, but about one magnetic run in fifty ended in another state."}, "notes": ["A learned potential took the relaxation's first steps, and DFT finished it. No distortion of lower symmetry was looked for, except any that an order of spins or orbitals brings, so the crystal may be unstable against one.", "The values with spin–orbit coupling rest on a further run, with no atom moved and the spins started along c. All the others leave it out.", "The hull is built from a list of measured and predicted phases of these elements, in the same method. Most of those were relaxed by a learned potential and then loosely by DFT, which in a few left the potential's cell as it was.", "In our tests the cohesive energies of 22 transition metals missed by 0.4 eV per atom on average, and a compound carries its elements' errors in proportion.", "A label such as O1 counts that element's sites, in the structure's order.", "Without a U, r²SCAN can turn an insulating oxide or halide with moments into a metal.", "r²SCAN can give a metal moments that are too large, or that the real one lacks, and can choose the wrong order."], "caution": "Some of these results are doubtful; see the notes after them.", "structure": {"cell": {"a": 6.502, "b": 6.549, "c": 3.053}, "sites": [["Cr", "2a", 0, 0, 0], ["Sn", "2c", 0.5, 0, 0.5], ["O", "4g", 0.2944, 0, 0], ["O", "4j", 0, 0.1817, 0.5]], "relaxed_in": "r²SCAN", "before_relaxation": {"source": "a calculated one, made by putting other elements into a structure from the Materials Project or the Crystallography Open Database and relaxing it with the learned potential PET-OMat", "space_group": "Cmmm", "cell": {"a": 6.553, "b": 6.622, "c": 3.114}, "sites": [["Cr", "2a", 0, 0, 0], ["Sn", "2c", 0.5, 0, 0.5], ["O", "4g", 0.2934, 0, 0], ["O", "4j", 0, 0.1832, 0.5]]}}, "values": {"formation_energy_eV_per_atom": -1.938, "energy_above_hull_meV_per_atom": 89, "cohesive_energy_eV_per_atom": 4.96, "band_gap_eV": 0.0, "states_at_fermi_level_per_eV_per_atom": 0.16, "unenhanced_sommerfeld_coefficient_mJ_per_K2_per_mol_of_atoms": 0.37, "density_g_per_cm3": 6.0, "volume_Å3_per_atom": 10.83, "magnetic_order": "ferromagnetic", "kind_of_order_is_decided_in_this_method": true, "net_moment_μB_per_formula_unit": 2.0, "formation_energy_with_spin_orbit_eV_per_atom": -1.934, "band_gap_with_spin_orbit_eV": 0.0, "states_at_fermi_level_with_spin_orbit_per_eV_per_atom": 0.16, "dimensions_of_bonding": 3, "is_polar": false, "nearest_neighbours_Å": {"Cr–O": 1.91, "Sn–O": 2.03}, "neighbours": {"Cr": "6 O (2 at 1.91 and 4 at 1.94 Å) [CrO₆ octahedron, angles 76 to 104°]", "Sn": "6 O (4 at 2.03 and 2 at 2.08 Å) [SnO₆ octahedron, angles 82 to 98°]", "O1": "1 Cr at 1.91 Å and 2 Sn at 2.03 Å", "O2": "2 Cr at 1.94 Å and 1 Sn at 2.08 Å"}, "shortest_distances_of_other_pairs_Å": {"Cr–Cr": 3.05, "Sn–Sn": 3.05, "Cr–Sn": 3.59}, "lowest_mixture_of_other_formulas": [{"formula": "CrO2", "space_group": "P4_2/mnm", "share_of_atoms": 0.5, "formation_energy_eV_per_atom": -2.185, "structure_is_from": "the Materials Project"}, {"formula": "SnO2", "space_group": "P4_2/mnm", "share_of_atoms": 0.5, "formation_energy_eV_per_atom": -1.869, "structure_is_from": "the Materials Project"}], "energy_above_that_mixture_meV_per_atom": 89}, "notes_on_the_results": {"notes": ["The states at the Fermi level are averaged over about 0.1 eV. Its bands overlap so little that this average may be what gives it most of them, so they and the Sommerfeld coefficient are only rough.", "Through its 6 O, Cr shares edges with 2 Cr, and corners with 8 Sn. Through its 6 O, Sn shares edges with 2 Sn, and corners with 8 Cr.", "The formation energy is relative to antiferromagnetic bcc Cr, grey Sn and O₂ molecules.", "Another structure of this formula, one from Alexandria in space group P2_1/c, lies 16 meV per atom below the crystal. That structure has a formation energy of −1.954 eV per atom and 10.7 Å³ per atom, and is listed with 12 atoms in its primitive cell. On its own mesh of k-points, that structure's gap is 0.2 eV in r²SCAN (a full calculation may find another magnetic order, and a gap that differs by about 1 eV).", "The relaxed crystal is itself among the listed phases, one built by analogy.", "It has no gap, as the valence and conduction bands overlap, by at least 0.05 eV.", "With spin–orbit coupling it has no gap, as the valence and conduction bands, of both spins together, overlap by at least 0.05 eV. Without it there is none, as they overlap by at least 0.05 eV. The two overlaps come from different k-points, so a change in them needn't all be the coupling's."]}, "run_times": {"relaxation_and_ground_state": ["r²SCAN single point, 17 runs: from 6 s (6 atoms, 400 k-points, light settings) to 18 s (6 atoms, 1,296 k-points, spin-polarised) on 4 vCPUs (AMD EPYC), summing to 2.8 min.", "r²SCAN single point, 9 runs (spin-polarised): from 6 s (12 atoms, 224 k-points, light settings) to 24 s (24 atoms, 384 k-points) on 16 vCPUs (AMD EPYC), summing to 1.8 min.", "r²SCAN relaxation, 4 runs (spin-polarised): from 10 s (6 atoms, 576 k-points, 6 steps) to 30 s (24 atoms, 144 k-points, 7 steps) on 16 vCPUs (AMD EPYC), summing to 64 s.", "r²SCAN single point with band energies, 5 runs (6 atoms, 1,536 k-points, spin-polarised): from 9 s (bands at 51 k-points) to 13 s (bands at 807 k-points) on 16 vCPUs (AMD EPYC), summing to 54 s.", "r²SCAN single point with density of states (6 atoms, 432 k-points, 3,456-point k-mesh for the density of states, spin-polarised): 12 s on 16 vCPUs (AMD EPYC).", "r²SCAN+SOC single point with density of states (6 atoms, 432 k-points, 3,456-point k-mesh for the density of states): 49 s on 16 vCPUs (AMD EPYC).", "r²SCAN+SOC single point with band energies (6 atoms, 432 k-points, bands at 20 k-points): 10 s on 16 vCPUs (AMD EPYC).", "Together these used 90 vCPU-minutes."]}}